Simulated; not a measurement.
{"formula": "SiS2", "space_group": "Ibam", "property": "phonon spectrum", "method": {"name": "harmonic phonons by finite displacements in r²SCAN+rVV10", "program": "The DFT code for the forces and phonopy 4.13 for the interpolation, with our own scripts for the force constants and sums", "known_error": "In our tests of r²SCAN on insulators without moments, the highest optical frequency at Γ, without any longitudinal shift, was typically 1.3% from the measured one (91 crystals) and the entropy at 298 K 1.2% (62), with nine in ten within about 6 and 4%, but one soft polar mode was 30% too low."}, "notes": ["The force constants are from frozen waves at 12 distinct wavevectors, on a superlattice that is at least 15 Å across.", "The LO–TO splitting is from Born charges and ε∞ found by perturbation theory with r²SCAN.", "The sums over the modes are given whether or not the crystal survives to each temperature, and leave out anharmonicity and thermal expansion.", "An instability between the calculated wavevectors could be missed, as could a weak one to a uniform strain.", "The Debye temperature is that of a Debye spectrum with the same mean frequency, and can lie far from the usual one, which rests on the sound waves.", "The dispersion's lines are in the reciprocal axes of the conventional cell, and run from Γ up to the wave that doubles the primitive cell. A point with * is interpolated, which is least sure for the lowest branches, and can make a real mode imaginary. At ζ = 0 the longitudinal modes have their shift for that direction.", "Wavevectors q are in the reciprocal axes of the conventional cell. After ≡ comes the shortest equivalent one.", "The remaining notes are on the crystal's structure and ground state.", "The crystal lies 7 meV per atom above another structure of this formula, one from the Materials Project in space group P2_1/c, whose strongest bonds, judged by their lengths, form layers.", "A real form can lie above another if it is made at high pressure or temperature. DFT can also misrank two forms, as r²SCAN puts rutile above anatase, and hcp Co above bcc.", "The gap in r²SCAN+rVV10 is typically 20 to 30% too narrow, by our tests."], "caution": "The crystal's structure or ground state is in some doubt; see the notes after the results.", "structure": {"cell": {"a": 5.535, "b": 9.546, "c": 5.524}, "sites": [["Si", "4a", 0, 0, 0.25], ["S", "8j", 0.211, 0.1184, 0]], "relaxed_in": "r²SCAN+rVV10", "starting_structure": "a calculated one from the Alexandria database"}, "values": {"has_imaginary_modes": false, "highest_frequency_cm-1": 637, "optical_frequencies_at_gamma_cm-1": [80, 144, 176, 185, 187, 194, 348, 367, 430, 433, 436, 467, 579, 585, 623], "frequencies_at_zone_boundary_cm-1": {"q = (1/2, 1/2, 0)": [24, 32, 53, 73, 131, 178, 182, 184, 195, 352, 368, 429, 433, 436, 468, 585, 605, 626], "q = (0, 0, 1) ≡ (0, 1, 0)": [38, 65, 65, 76, 143, 174, 175, 180, 184, 356, 369, 428, 434, 435, 468, 596, 598, 637], "q = (0, 1/2, 1/2)": [53, 53, 110, 110, 129, 129, 223, 223, 224, 224, 413, 413, 439, 439, 580, 580, 602, 602], "q = (1/2, 0, 1/2)": [72, 72, 103, 103, 123, 123, 221, 221, 224, 224, 412, 412, 440, 440, 584, 584, 597, 597]}, "dispersion_cm-1": {"(ζ, 0, 0)": {"ζ = 0": [0, 0, 0, 80, 144, 176, 185, 189, 194, 348, 367, 430, 433, 436, 467, 579, 605, 623], "ζ = 1/4*": [29, 34, 36, 67, 137, 178, 180, 189, 195, 349, 368, 429, 433, 436, 468, 581, 605, 624], "ζ = 1/2": [23, 34, 57, 65, 131, 180, 180, 188, 192, 351, 368, 429, 433, 436, 468, 588, 604, 626], "ζ = 3/4*": [35, 46, 63, 76, 138, 176, 176, 185, 185, 354, 369, 428, 433, 435, 469, 595, 600, 632], "ζ = 1": [38, 65, 65, 76, 143, 174, 175, 180, 184, 356, 369, 428, 434, 435, 468, 596, 598, 637]}, "(0, ζ, 0)": {"ζ = 0": [0, 0, 0, 80, 144, 176, 185, 187, 195, 348, 367, 430, 433, 436, 467, 585, 600, 623], "ζ = 1/4*": [14, 20, 23, 81, 144, 176, 183, 187, 193, 349, 367, 430, 433, 436, 467, 587, 599, 625], "ζ = 1/2": [27, 39, 43, 81, 144, 176, 180, 186, 188, 352, 368, 429, 433, 436, 468, 591, 599, 629], "ζ = 3/4*": [35, 56, 59, 79, 143, 175, 176, 183, 184, 355, 369, 428, 434, 435, 468, 594, 598, 635], "ζ = 1": [38, 65, 65, 76, 143, 174, 175, 180, 184, 356, 369, 428, 434, 435, 468, 596, 598, 637]}, "(0, 0, ζ)": {"ζ = 0": [0, 0, 0, 80, 144, 176, 185, 187, 194, 348, 367, 430, 433, 436, 579, 585, 589, 623], "ζ = 1/4*": [17, 25, 98, 117, 139, 144, 148, 210, 217, 299, 392, 428, 434, 439, 577, 588, 598, 613], "ζ = 1/2": [47, 55, 115, 118, 122, 124, 220, 222, 225, 227, 411, 415, 439, 439, 580, 583, 591, 613], "ζ = 3/4*": [61, 64, 95, 120, 137, 137, 139, 211, 211, 308, 395, 423, 433, 438, 524, 591, 595, 629], "ζ = 1": [38, 65, 65, 76, 143, 174, 175, 180, 184, 356, 369, 428, 434, 435, 468, 596, 598, 637]}}, "density_of_states": {"bin_width_cm-1": 40, "percent_of_modes": [3, 11, 7, 13, 7, 10, 1, 2, 2, 4, 19, 1, 1, 2, 11, 8]}, "mean_frequency_cm-1": 304, "mean_frequency_by_element_cm-1": {"Si": 393, "S": 260}, "debye_temperature_of_the_mean_frequency_K": 583, "widest_gap_cm-1": 27, "branch_groups": [{"branches": 10, "range_cm-1": [0, 356], "kinetic_energy_percent": {"S": 78, "Si": 22}}, {"branches": 4, "range_cm-1": [367, 440], "kinetic_energy_percent": {"S": 70, "Si": 30}}, {"branches": 4, "range_cm-1": [467, 637], "kinetic_energy_percent": {"Si": 64, "S": 36}}], "zero_point_energy_meV_per_atom": 56.5, "vibrational_free_energy_meV_per_atom": {"50 K": 56, "100 K": 53, "200 K": 39, "298 K": 16, "600 K": -89, "1000 K": -286}, "vibrational_entropy_J_per_K_mol_atoms": {"50 K": 3.5, "100 K": 8.8, "200 K": 18.0, "298 K": 25.4, "600 K": 40.8, "1000 K": 53.1}, "isochoric_heat_capacity_J_per_K_mol_atoms": {"50 K": 5.3, "100 K": 10.2, "200 K": 16.7, "298 K": 20.1, "600 K": 23.5, "1000 K": 24.4}, "isochoric_specific_heat_at_298_K_J_per_g_K": 0.655, "mean_on_site_force_constant_N_per_m": {"Si": 324, "S": 186}, "rms_displacement_along_one_axis_at_298_K_Å": {"Si": 0.148, "S": 0.166}, "rms_displacement_along_one_axis_at_0_K_Å": {"Si": 0.056, "S": 0.063}, "rms_displacement_by_axis_at_298_K_Å": {"Si": {"a": 0.169, "b": 0.164, "c": 0.102}, "S": {"a": 0.185, "b": 0.182, "c": 0.125}}}, "measured": ["The measured heat capacity is 20.54 J/(K·mol of atoms), at 298 K, by adiabatic calorimetry (quoted by Chandrasekharaiah and Margrave, Journal of Physical and Chemical Reference Data, 1994).", "A measured heat capacity is at constant pressure, and so tends to lie above one at constant volume. It also includes any share of the spins and of the conduction electrons.", "Measured: heat capacity 77.5 J/(mol K) (298 K).", "Measured: heat capacity 77 J/(mol K).", "Measured: heat capacity 18.52 cal/(mol K) (298 K).", "Measured: highest zone-centre phonon 630 cm⁻¹ (bulk chain structure of edge-sharing tetrahedra, Raman).", "Measured: standard entropy 80.3 J/(mol K) (298 K).", "Measured: standard entropy 80 J/(mol K)."], "ground_state": {"method": "r²SCAN+rVV10", "program": "dft", "energy_above_hull_meV_per_atom": 7, "magnetic_order": "none"}, "notes_on_the_results": {"notes": ["The optical frequencies at Γ are without the shift of the longitudinal modes, which takes none above the highest.", "The zone's boundary is listed only where a wave doubles the cell. The softest mode there has 69% of its kinetic energy on S and 31% on Si, and moves the atoms mostly along c.", "The remaining notes are on the crystal's structure and ground state.", "The crystal's relaxation moved far from the starting structure."]}, "run_times": {"this_property": ["r²SCAN+rVV10 single point, 7 runs (6 atoms, 128 k-points): 9 to 14 s each on 4 vCPUs (AMD EPYC), summing to 89 s.", "r²SCAN+rVV10 single point, 50 runs: from 6 s (12 atoms, 64 k-points) to 13 s (24 atoms, 32 k-points) on 16 vCPUs (AMD EPYC), summing to 7.8 min.", "r²SCAN DFPT permittivity and Born charges with their ground state (6 atoms, 72 k-points, further k-points of its own for the field's response): 14 s on 4 vCPUs (AMD EPYC).", "phonopy, phonon spectrum and thermal properties from given force constants (6 atoms): 3 s on 4 vCPUs (AMD EPYC).", "phonopy, phonon density of states from given force constants (6 atoms): 2 s on 4 vCPUs (AMD EPYC).", "phonopy, phonon dispersion from given force constants (6 atoms): 2 s on 4 vCPUs (AMD EPYC).", "Together these used 2.2 vCPU-hours."]}}